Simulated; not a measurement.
{"formula": "Rb3KMo2O8", "space_group": "P-3m1", "property": "relaxed structure and formation energy", "method": {"name": "r²SCAN", "program": "dft", "known_error": "On oxides and halides in our tests, it missed measured formation enthalpies by 0.07 eV per atom and volumes by 1% on average. Its competing phases and elements may have used any of our builds. Put on one zero, their energies agreed within 0.13 meV per atom in nine of ten, but about one magnetic run in fifty ended in another state."}, "notes": ["A learned potential took the relaxation's first steps, and DFT finished it. No distortion of lower symmetry was looked for, except any that an order of spins or orbitals brings, so the crystal may be unstable against one.", "The hull is built from a list of measured and predicted phases of these elements, in the same method. Most of those were relaxed by a learned potential and then loosely by DFT, which in a few left the potential's cell as it was.", "In our tests the cohesive energies of 22 transition metals missed by 0.4 eV per atom on average, and a compound carries its elements' errors in proportion.", "A label such as Rb1 counts that element's sites, in the structure's order.", "The formation energy is relative to bcc Rb, bcc K, bcc Mo and O₂ molecules.", "Our list of phases has no other structure of this formula, so none was compared.", "In a wide-gap oxide of Ti, V, Nb, Ta, Mo or W, the gap in r²SCAN is typically 0 to 15% below the measured edge of absorption, by our tests."], "structure": {"cell": {"a": 6.324, "c": 8.09}, "sites": [["Rb", "1a", 0, 0, 0], ["Rb", "2d", "1/3", "2/3", 0.3406], ["K", "1b", 0, 0, 0.5], ["Mo", "2d", "1/3", "2/3", 0.7929], ["O", "2d", "1/3", "2/3", 0.0097], ["O", "6i", 0.1823, 0.8177, 0.7137]], "relaxed_in": "r²SCAN", "before_relaxation": {"source": "a calculated one from the Alexandria database", "space_group": "P-3m1", "cell": {"a": 6.478, "c": 8.246}, "sites": [["Rb", "1a", 0, 0, 0], ["Rb", "2d", "1/3", "2/3", 0.3324], ["K", "1b", 0, 0, 0.5], ["Mo", "2d", "1/3", "2/3", 0.7888], ["O", "2d", "1/3", "2/3", 0.0056], ["O", "6i", 0.1829, 0.8171, 0.7114]]}}, "values": {"formation_energy_eV_per_atom": -2.27, "energy_above_hull_meV_per_atom": 7, "cohesive_energy_eV_per_atom": 4.92, "band_gap_eV": 5.03, "gap_is_direct": true, "least_direct_gap_eV": 5.03, "density_g_per_cm3": 3.65, "volume_Å3_per_atom": 20.01, "magnetic_order": "none", "dimensions_of_bonding": 3, "is_polar": false, "nearest_neighbours_Å": {"Mo–O": 1.75, "K–O": 2.64, "Rb–O": 2.68}, "neighbours": {"Rb1": "12 O (6 at 3.06 and 6 at 3.65 Å)", "Rb2": "10 O (1 at 2.68, 6 at 3.20 and 3 at 3.44 Å)", "K": "6 O at 2.64 Å [KO₆ octahedron, angles 82 to 98°]", "Mo": "4 O (1 at 1.75 and 3 at 1.77 Å) [MoO₄ tetrahedron]", "O1": "1 Mo at 1.75 Å and 4 Rb (1 at 2.68 and 3 at 3.65 Å)", "O2": "1 Mo at 1.77 Å, 1 K at 2.64 Å and 4 Rb (1 at 3.06, 2 at 3.20 and 1 at 3.44 Å)"}, "shortest_distances_of_other_pairs_Å": {"Rb–Mo": 3.66, "Rb–K": 3.87}, "lowest_mixture_of_other_formulas": [{"formula": "Rb2MoO4", "space_group": "C2/m", "share_of_atoms": 0.75, "formation_energy_eV_per_atom": -2.275, "structure_is_from": "the Materials Project"}, {"formula": "K2MoO4", "space_group": "C2/m", "share_of_atoms": 0.25, "formation_energy_eV_per_atom": -2.282, "structure_is_from": "the Materials Project"}], "energy_above_that_mixture_meV_per_atom": 7}, "notes_on_the_results": {"notes": ["No moments survive from a start with parallel spins.", "The band gap is direct, at M."]}, "run_times": {"relaxation_and_ground_state": ["The learned potential PET-MAD, first guess at the structure, which DFT may not use (14 atoms): 14 s on 4 vCPUs (Intel Xeon).", "r²SCAN single point, 2 runs (14 atoms): 13 s (36 k-points, spin-polarised) and 15 s (144 k-points) on 4 vCPUs (Intel Xeon).", "r²SCAN relaxation (14 atoms, 36 k-points, 3 steps): 13 s on 4 vCPUs (Intel Xeon).", "r²SCAN single point with band energies, 2 runs (14 atoms, 36 k-points): 15 s (bands at 21 k-points) and 20 s (bands at 46 k-points) on 4 vCPUs (Intel Xeon).", "Together these used 6.0 vCPU-minutes."]}}